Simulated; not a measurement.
{"series": "infrared bands: on several surfaces: Si(nPr)Cl₃ binds at X–H and loses Cl as HCl", "what_changes": "the surface", "about": "These values are gathered from the members' own records, and the series may have further members that aren't given here. A pair of members is compared in the methods that have both. The methods disagree on it if two put it in opposite orders, each by more than any stated margin, and it's otherwise too close to tell if one is within that margin. Signs are counted likewise. A percentage is null where the mean size is within the margin. Agreement between methods doesn't show that they're right.", "quantities": [{"quantity": "the harmonic wavenumber of the mean C–H stretch of CH₃ on C, after the step, in cm⁻¹", "methods_and_checks": [{"for": ["Si(100)-(2×1), with one H on each dimer atom"], "about": "Plane-wave PAW DFT on slabs in VASP 6.6.1, with each method's force constants at its own minimum, for the atoms around the named group alone. In the quantity's name, M stands for an added group's central atom, A for one of the face's own atoms other than C, N, O or a chalcogen, and Hal for a halogen. A mean is over r²SCAN+rVV10's modes of that motion, by our code's assignment, whatever their phase or intensity, so neither it nor a highest mode need be where a member's band peaks. The other methods' modes are matched to those. Anharmonicity, which these values lack, lowers a stretch of H by about 4%, or more if it's hydrogen-bonded. Against 31 measured bands of groups on semiconductors, r²SCAN+rVV10's wavenumbers (with anharmonicity for stretches of H, and otherwise harmonic) are a median 0.6% off, or 12 cm⁻¹, with 12 too high. 30 are within 6%, and the worst is 7% off. Of 23 differences of 20 cm⁻¹ or more between like bands, 23 have the right sign, and their median error is 30%. That passed our marks, which were a median of 2.5%, nine in ten within 6%, four signs in five, and differences to 50%."}, {"for": ["amorphous SiO₂ with 4.1 OH per nm²", "hydroxylated monoclinic HfO₂(-111), with 2.3 terminal OH and 2.3 bridging OH per nm²", "hydroxylated α-Al₂O₃(0001), with 15.3 bridging OH per nm²", "α-cristobalite SiO₂(101) with 4.9 single silanols per nm²", "β-Si₃N₄(0001) with 6.0 NH₂ and 6.0 NH per nm²"], "about": "Plane-wave PAW DFT on slabs in VASP 6.6.1, with each method's force constants at its own minimum, for the atoms around the named group alone. In the quantity's name, M stands for an added group's central atom, A for one of the face's own atoms other than C, N, O or a chalcogen, and Hal for a halogen. A mean is over r²SCAN+rVV10's modes of that motion, by our code's assignment, whatever their phase or intensity, so neither it nor a highest mode need be where a member's band peaks. The other methods' modes are matched to those. Anharmonicity, which these values lack, lowers a stretch of H by about 4%, or more if it's hydrogen-bonded. Against 27 measured bands of groups on oxides and nitrides, mostly as powders or films, r²SCAN+rVV10's wavenumbers (with anharmonicity for stretches of H, and otherwise harmonic) are a median 1.5% off, or 27 cm⁻¹, with 11 too high. 25 are within 6%, and the worst is 9% off. Of 24 differences of 20 cm⁻¹ or more between like bands, 19 have the right sign, and their median error is 60%. 2 more measured bands couldn't be matched with a calculated one. 1 hadn't finished, and couldn't turn the verdict. That missed our marks, which were a median of 2.5%, nine in ten within 6%, four signs in five, and differences to 50%."}], "members": [{"member": "Si(100)-(2×1), with one H on each dimer atom", "r²SCAN+rVV10": 3064.0, "rev-vdW-DF2": 2981.0, "PBEsol": 2993.0}, {"member": "amorphous SiO₂ with 4.1 OH per nm²", "r²SCAN+rVV10": 3073.0, "rev-vdW-DF2": 2989.0, "PBEsol": 3011.0}, {"member": "hydroxylated monoclinic HfO₂(-111), with 2.3 terminal OH and 2.3 bridging OH per nm²", "r²SCAN+rVV10": 3059.0, "rev-vdW-DF2": 2976.0, "PBEsol": 2992.0}, {"member": "hydroxylated α-Al₂O₃(0001), with 15.3 bridging OH per nm²", "r²SCAN+rVV10": 3037.0, "rev-vdW-DF2": 2960.0, "PBEsol": 2976.0}, {"member": "α-cristobalite SiO₂(101) with 4.9 single silanols per nm²", "r²SCAN+rVV10": 3064.0, "rev-vdW-DF2": 2985.0, "PBEsol": 3002.0}, {"member": "β-Si₃N₄(0001) with 6.0 NH₂ and 6.0 NH per nm²", "r²SCAN+rVV10": 3059.0, "rev-vdW-DF2": 2971.0, "PBEsol": 2989.0}], "agreement": {"margin": 10.0, "all methods": {"on_each_member's_sign": {"agree": 6, "disagree": 0}, "on_each_pair's_order": {"agree": 7, "disagree": 0, "too_close_to_tell": 8}}, "rev-vdW-DF2 against r²SCAN+rVV10": {"on_each_member's_sign": {"agree": 6, "disagree": 0}, "on_each_pair's_order": {"agree": 7, "disagree": 0, "too_close_to_tell": 8}, "mean_difference": -82.3, "mean_absolute_difference_as_percent_of_the_mean_size": 2.7, "mean_absolute_difference_in_changes_between_members_as_percent_of_their_mean_size": 35.0}, "PBEsol against r²SCAN+rVV10": {"on_each_member's_sign": {"agree": 6, "disagree": 0}, "on_each_pair's_order": {"agree": 7, "disagree": 0, "too_close_to_tell": 8}, "mean_difference": -65.5, "mean_absolute_difference_as_percent_of_the_mean_size": 2.1, "mean_absolute_difference_in_changes_between_members_as_percent_of_their_mean_size": 39.5}}}, {"quantity": "the harmonic wavenumber of the mean C–H stretch of CH₂ on two C, after the step, in cm⁻¹", "methods_and_checks": [{"for": ["Si(100)-(2×1), with one H on each dimer atom"], "about": "Plane-wave PAW DFT on slabs in VASP 6.6.1, with each method's force constants at its own minimum, for the atoms around the named group alone. In the quantity's name, M stands for an added group's central atom, A for one of the face's own atoms other than C, N, O or a chalcogen, and Hal for a halogen. A mean is over r²SCAN+rVV10's modes of that motion, by our code's assignment, whatever their phase or intensity, so neither it nor a highest mode need be where a member's band peaks. The other methods' modes are matched to those. Anharmonicity, which these values lack, lowers a stretch of H by about 4%, or more if it's hydrogen-bonded. Against 31 measured bands of groups on semiconductors, r²SCAN+rVV10's wavenumbers (with anharmonicity for stretches of H, and otherwise harmonic) are a median 0.6% off, or 12 cm⁻¹, with 12 too high. 30 are within 6%, and the worst is 7% off. Of 23 differences of 20 cm⁻¹ or more between like bands, 23 have the right sign, and their median error is 30%. That passed our marks, which were a median of 2.5%, nine in ten within 6%, four signs in five, and differences to 50%."}, {"for": ["amorphous SiO₂ with 4.1 OH per nm²", "hydroxylated monoclinic HfO₂(-111), with 2.3 terminal OH and 2.3 bridging OH per nm²", "hydroxylated α-Al₂O₃(0001), with 15.3 bridging OH per nm²", "α-cristobalite SiO₂(101) with 4.9 single silanols per nm²", "β-Si₃N₄(0001) with 6.0 NH₂ and 6.0 NH per nm²"], "about": "Plane-wave PAW DFT on slabs in VASP 6.6.1, with each method's force constants at its own minimum, for the atoms around the named group alone. In the quantity's name, M stands for an added group's central atom, A for one of the face's own atoms other than C, N, O or a chalcogen, and Hal for a halogen. A mean is over r²SCAN+rVV10's modes of that motion, by our code's assignment, whatever their phase or intensity, so neither it nor a highest mode need be where a member's band peaks. The other methods' modes are matched to those. Anharmonicity, which these values lack, lowers a stretch of H by about 4%, or more if it's hydrogen-bonded. Against 27 measured bands of groups on oxides and nitrides, mostly as powders or films, r²SCAN+rVV10's wavenumbers (with anharmonicity for stretches of H, and otherwise harmonic) are a median 1.5% off, or 27 cm⁻¹, with 11 too high. 25 are within 6%, and the worst is 9% off. Of 24 differences of 20 cm⁻¹ or more between like bands, 19 have the right sign, and their median error is 60%. 2 more measured bands couldn't be matched with a calculated one. 1 hadn't finished, and couldn't turn the verdict. That missed our marks, which were a median of 2.5%, nine in ten within 6%, four signs in five, and differences to 50%."}], "members": [{"member": "Si(100)-(2×1), with one H on each dimer atom", "r²SCAN+rVV10": 3013.0, "rev-vdW-DF2": 2931.0, "PBEsol": 2946.0}, {"member": "amorphous SiO₂ with 4.1 OH per nm²", "r²SCAN+rVV10": 3023.0, "rev-vdW-DF2": 2943.0, "PBEsol": 2963.0}, {"member": "hydroxylated monoclinic HfO₂(-111), with 2.3 terminal OH and 2.3 bridging OH per nm²", "r²SCAN+rVV10": 3033.0, "rev-vdW-DF2": 2951.0, "PBEsol": 2967.0}, {"member": "hydroxylated α-Al₂O₃(0001), with 15.3 bridging OH per nm²", "r²SCAN+rVV10": 3048.0, "rev-vdW-DF2": 2969.0, "PBEsol": 2981.0}, {"member": "α-cristobalite SiO₂(101) with 4.9 single silanols per nm²", "r²SCAN+rVV10": 3032.0, "rev-vdW-DF2": 2955.0, "PBEsol": 2970.0}, {"member": "β-Si₃N₄(0001) with 6.0 NH₂ and 6.0 NH per nm²", "r²SCAN+rVV10": 3037.0, "rev-vdW-DF2": 2953.0, "PBEsol": 2963.0}], "agreement": {"margin": 10.0, "all methods": {"on_each_member's_sign": {"agree": 6, "disagree": 0}, "on_each_pair's_order": {"agree": 8, "disagree": 0, "too_close_to_tell": 7}}, "rev-vdW-DF2 against r²SCAN+rVV10": {"on_each_member's_sign": {"agree": 6, "disagree": 0}, "on_each_pair's_order": {"agree": 8, "disagree": 0, "too_close_to_tell": 7}, "mean_difference": -80.7, "mean_absolute_difference_as_percent_of_the_mean_size": 2.7, "mean_absolute_difference_in_changes_between_members_as_percent_of_their_mean_size": 21.1}, "PBEsol against r²SCAN+rVV10": {"on_each_member's_sign": {"agree": 6, "disagree": 0}, "on_each_pair's_order": {"agree": 8, "disagree": 0, "too_close_to_tell": 7}, "mean_difference": -66.0, "mean_absolute_difference_as_percent_of_the_mean_size": 2.2, "mean_absolute_difference_in_changes_between_members_as_percent_of_their_mean_size": 39.4}}}, {"quantity": "the harmonic wavenumber of the mean C–H stretch of CH₂ on C and M, after the step, in cm⁻¹", "methods_and_checks": [{"for": ["Si(100)-(2×1), with one H on each dimer atom"], "about": "Plane-wave PAW DFT on slabs in VASP 6.6.1, with each method's force constants at its own minimum, for the atoms around the named group alone. In the quantity's name, M stands for an added group's central atom, A for one of the face's own atoms other than C, N, O or a chalcogen, and Hal for a halogen. A mean is over r²SCAN+rVV10's modes of that motion, by our code's assignment, whatever their phase or intensity, so neither it nor a highest mode need be where a member's band peaks. The other methods' modes are matched to those. Anharmonicity, which these values lack, lowers a stretch of H by about 4%, or more if it's hydrogen-bonded. Against 31 measured bands of groups on semiconductors, r²SCAN+rVV10's wavenumbers (with anharmonicity for stretches of H, and otherwise harmonic) are a median 0.6% off, or 12 cm⁻¹, with 12 too high. 30 are within 6%, and the worst is 7% off. Of 23 differences of 20 cm⁻¹ or more between like bands, 23 have the right sign, and their median error is 30%. That passed our marks, which were a median of 2.5%, nine in ten within 6%, four signs in five, and differences to 50%."}, {"for": ["amorphous SiO₂ with 4.1 OH per nm²", "hydroxylated monoclinic HfO₂(-111), with 2.3 terminal OH and 2.3 bridging OH per nm²", "hydroxylated α-Al₂O₃(0001), with 15.3 bridging OH per nm²", "α-cristobalite SiO₂(101) with 4.9 single silanols per nm²", "β-Si₃N₄(0001) with 6.0 NH₂ and 6.0 NH per nm²"], "about": "Plane-wave PAW DFT on slabs in VASP 6.6.1, with each method's force constants at its own minimum, for the atoms around the named group alone. In the quantity's name, M stands for an added group's central atom, A for one of the face's own atoms other than C, N, O or a chalcogen, and Hal for a halogen. A mean is over r²SCAN+rVV10's modes of that motion, by our code's assignment, whatever their phase or intensity, so neither it nor a highest mode need be where a member's band peaks. The other methods' modes are matched to those. Anharmonicity, which these values lack, lowers a stretch of H by about 4%, or more if it's hydrogen-bonded. Against 27 measured bands of groups on oxides and nitrides, mostly as powders or films, r²SCAN+rVV10's wavenumbers (with anharmonicity for stretches of H, and otherwise harmonic) are a median 1.5% off, or 27 cm⁻¹, with 11 too high. 25 are within 6%, and the worst is 9% off. Of 24 differences of 20 cm⁻¹ or more between like bands, 19 have the right sign, and their median error is 60%. 2 more measured bands couldn't be matched with a calculated one. 1 hadn't finished, and couldn't turn the verdict. That missed our marks, which were a median of 2.5%, nine in ten within 6%, four signs in five, and differences to 50%."}], "members": [{"member": "Si(100)-(2×1), with one H on each dimer atom", "note": "Here it's the mean C–H stretch of CH₂ on C and Si.", "r²SCAN+rVV10": 3015.0, "rev-vdW-DF2": 2933.0, "PBEsol": 2949.0}, {"member": "amorphous SiO₂ with 4.1 OH per nm²", "note": "Here it's the mean C–H stretch of CH₂ on C and Si.", "r²SCAN+rVV10": 3027.0, "rev-vdW-DF2": 2947.0, "PBEsol": 2966.0}, {"member": "hydroxylated monoclinic HfO₂(-111), with 2.3 terminal OH and 2.3 bridging OH per nm²", "note": "Here it's the mean C–H stretch of CH₂ on C and Si.", "r²SCAN+rVV10": 3026.0, "rev-vdW-DF2": 2944.0, "PBEsol": 2961.0}, {"member": "hydroxylated α-Al₂O₃(0001), with 15.3 bridging OH per nm²", "note": "Here it's the mean C–H stretch of CH₂ on C and Si.", "r²SCAN+rVV10": 3042.0, "rev-vdW-DF2": 2962.0, "PBEsol": 2980.0}, {"member": "α-cristobalite SiO₂(101) with 4.9 single silanols per nm²", "note": "Here it's the mean C–H stretch of CH₂ on C and Si.", "r²SCAN+rVV10": 3024.0, "rev-vdW-DF2": 2944.0, "PBEsol": 2964.0}, {"member": "β-Si₃N₄(0001) with 6.0 NH₂ and 6.0 NH per nm²", "note": "Here it's the mean C–H stretch of CH₂ on C and Si.", "r²SCAN+rVV10": 3019.0, "rev-vdW-DF2": 2927.0}], "agreement": {"margin": 10.0, "all methods": {"on_each_member's_sign": {"agree": 6, "disagree": 0}, "on_each_pair's_order": {"agree": 7, "disagree": 0, "too_close_to_tell": 8}}, "rev-vdW-DF2 against r²SCAN+rVV10": {"on_each_member's_sign": {"agree": 6, "disagree": 0}, "on_each_pair's_order": {"agree": 7, "disagree": 0, "too_close_to_tell": 8}, "mean_difference": -82.7, "mean_absolute_difference_as_percent_of_the_mean_size": 2.7, "mean_absolute_difference_in_changes_between_members_as_percent_of_their_mean_size": 42.2}, "PBEsol against r²SCAN+rVV10": {"on_each_member's_sign": {"agree": 5, "disagree": 0}, "on_each_pair's_order": {"agree": 6, "disagree": 0, "too_close_to_tell": 4}, "mean_difference": -62.8, "mean_absolute_difference_as_percent_of_the_mean_size": 2.1, "mean_absolute_difference_in_changes_between_members_as_percent_of_their_mean_size": 28.1}}}, {"quantity": "the harmonic wavenumber of the mean scissor of CH₂ on C and M, after the step, in cm⁻¹", "methods_and_checks": [{"for": ["Si(100)-(2×1), with one H on each dimer atom"], "about": "Plane-wave PAW DFT on slabs in VASP 6.6.1, with each method's force constants at its own minimum, for the atoms around the named group alone. In the quantity's name, M stands for an added group's central atom, A for one of the face's own atoms other than C, N, O or a chalcogen, and Hal for a halogen. A mean is over r²SCAN+rVV10's modes of that motion, by our code's assignment, whatever their phase or intensity, so neither it nor a highest mode need be where a member's band peaks. The other methods' modes are matched to those. Anharmonicity, which these values lack, lowers a stretch of H by about 4%, or more if it's hydrogen-bonded. Against 31 measured bands of groups on semiconductors, r²SCAN+rVV10's wavenumbers (with anharmonicity for stretches of H, and otherwise harmonic) are a median 0.6% off, or 12 cm⁻¹, with 12 too high. 30 are within 6%, and the worst is 7% off. Of 23 differences of 20 cm⁻¹ or more between like bands, 23 have the right sign, and their median error is 30%. That passed our marks, which were a median of 2.5%, nine in ten within 6%, four signs in five, and differences to 50%."}, {"for": ["amorphous SiO₂ with 4.1 OH per nm²", "hydroxylated monoclinic HfO₂(-111), with 2.3 terminal OH and 2.3 bridging OH per nm²", "hydroxylated α-Al₂O₃(0001), with 15.3 bridging OH per nm²", "α-cristobalite SiO₂(101) with 4.9 single silanols per nm²", "β-Si₃N₄(0001) with 6.0 NH₂ and 6.0 NH per nm²"], "about": "Plane-wave PAW DFT on slabs in VASP 6.6.1, with each method's force constants at its own minimum, for the atoms around the named group alone. In the quantity's name, M stands for an added group's central atom, A for one of the face's own atoms other than C, N, O or a chalcogen, and Hal for a halogen. A mean is over r²SCAN+rVV10's modes of that motion, by our code's assignment, whatever their phase or intensity, so neither it nor a highest mode need be where a member's band peaks. The other methods' modes are matched to those. Anharmonicity, which these values lack, lowers a stretch of H by about 4%, or more if it's hydrogen-bonded. Against 27 measured bands of groups on oxides and nitrides, mostly as powders or films, r²SCAN+rVV10's wavenumbers (with anharmonicity for stretches of H, and otherwise harmonic) are a median 1.5% off, or 27 cm⁻¹, with 11 too high. 25 are within 6%, and the worst is 9% off. Of 24 differences of 20 cm⁻¹ or more between like bands, 19 have the right sign, and their median error is 60%. 2 more measured bands couldn't be matched with a calculated one. 1 hadn't finished, and couldn't turn the verdict. That missed our marks, which were a median of 2.5%, nine in ten within 6%, four signs in five, and differences to 50%."}], "members": [{"member": "Si(100)-(2×1), with one H on each dimer atom", "note": "Here it's the mean scissor of CH₂ on C and Si.", "r²SCAN+rVV10": 1416.0, "rev-vdW-DF2": 1381.0, "PBEsol": 1358.0}, {"member": "amorphous SiO₂ with 4.1 OH per nm²", "note": "Here it's the mean scissor of CH₂ on C and Si.", "r²SCAN+rVV10": 1419.0, "rev-vdW-DF2": 1382.0, "PBEsol": 1359.0}, {"member": "hydroxylated monoclinic HfO₂(-111), with 2.3 terminal OH and 2.3 bridging OH per nm²", "note": "Here it's the mean scissor of CH₂ on C and Si.", "r²SCAN+rVV10": 1432.0, "rev-vdW-DF2": 1391.0, "PBEsol": 1366.0}, {"member": "hydroxylated α-Al₂O₃(0001), with 15.3 bridging OH per nm²", "note": "Here it's the mean scissor of CH₂ on C and Si.", "r²SCAN+rVV10": 1439.0, "rev-vdW-DF2": 1397.0, "PBEsol": 1369.0}, {"member": "α-cristobalite SiO₂(101) with 4.9 single silanols per nm²", "note": "Here it's the mean scissor of CH₂ on C and Si.", "r²SCAN+rVV10": 1423.0, "rev-vdW-DF2": 1383.0, "PBEsol": 1361.0}, {"member": "β-Si₃N₄(0001) with 6.0 NH₂ and 6.0 NH per nm²", "note": "Here it's the mean scissor of CH₂ on C and Si.", "r²SCAN+rVV10": 1423.0, "rev-vdW-DF2": 1383.0, "PBEsol": 1360.0}], "agreement": {"margin": 10.0, "all methods": {"on_each_member's_sign": {"agree": 6, "disagree": 0}, "on_each_pair's_order": {"agree": 1, "disagree": 0, "too_close_to_tell": 14}}, "rev-vdW-DF2 against r²SCAN+rVV10": {"on_each_member's_sign": {"agree": 6, "disagree": 0}, "on_each_pair's_order": {"agree": 4, "disagree": 0, "too_close_to_tell": 11}, "mean_difference": -39.2, "mean_absolute_difference_as_percent_of_the_mean_size": 2.7, "mean_absolute_difference_in_changes_between_members_as_percent_of_their_mean_size": 30.5}, "PBEsol against r²SCAN+rVV10": {"on_each_member's_sign": {"agree": 6, "disagree": 0}, "on_each_pair's_order": {"agree": 1, "disagree": 0, "too_close_to_tell": 14}, "mean_difference": -63.2, "mean_absolute_difference_as_percent_of_the_mean_size": 4.4, "mean_absolute_difference_in_changes_between_members_as_percent_of_their_mean_size": 51.3}}}, {"quantity": "the harmonic wavenumber of the mean scissor of CH₂ on two C, after the step, in cm⁻¹", "methods_and_checks": [{"for": ["Si(100)-(2×1), with one H on each dimer atom"], "about": "Plane-wave PAW DFT on slabs in VASP 6.6.1, with each method's force constants at its own minimum, for the atoms around the named group alone. In the quantity's name, M stands for an added group's central atom, A for one of the face's own atoms other than C, N, O or a chalcogen, and Hal for a halogen. A mean is over r²SCAN+rVV10's modes of that motion, by our code's assignment, whatever their phase or intensity, so neither it nor a highest mode need be where a member's band peaks. The other methods' modes are matched to those. Anharmonicity, which these values lack, lowers a stretch of H by about 4%, or more if it's hydrogen-bonded. Against 31 measured bands of groups on semiconductors, r²SCAN+rVV10's wavenumbers (with anharmonicity for stretches of H, and otherwise harmonic) are a median 0.6% off, or 12 cm⁻¹, with 12 too high. 30 are within 6%, and the worst is 7% off. Of 23 differences of 20 cm⁻¹ or more between like bands, 23 have the right sign, and their median error is 30%. That passed our marks, which were a median of 2.5%, nine in ten within 6%, four signs in five, and differences to 50%."}, {"for": ["amorphous SiO₂ with 4.1 OH per nm²", "hydroxylated monoclinic HfO₂(-111), with 2.3 terminal OH and 2.3 bridging OH per nm²", "hydroxylated α-Al₂O₃(0001), with 15.3 bridging OH per nm²", "α-cristobalite SiO₂(101) with 4.9 single silanols per nm²", "β-Si₃N₄(0001) with 6.0 NH₂ and 6.0 NH per nm²"], "about": "Plane-wave PAW DFT on slabs in VASP 6.6.1, with each method's force constants at its own minimum, for the atoms around the named group alone. In the quantity's name, M stands for an added group's central atom, A for one of the face's own atoms other than C, N, O or a chalcogen, and Hal for a halogen. A mean is over r²SCAN+rVV10's modes of that motion, by our code's assignment, whatever their phase or intensity, so neither it nor a highest mode need be where a member's band peaks. The other methods' modes are matched to those. Anharmonicity, which these values lack, lowers a stretch of H by about 4%, or more if it's hydrogen-bonded. Against 27 measured bands of groups on oxides and nitrides, mostly as powders or films, r²SCAN+rVV10's wavenumbers (with anharmonicity for stretches of H, and otherwise harmonic) are a median 1.5% off, or 27 cm⁻¹, with 11 too high. 25 are within 6%, and the worst is 9% off. Of 24 differences of 20 cm⁻¹ or more between like bands, 19 have the right sign, and their median error is 60%. 2 more measured bands couldn't be matched with a calculated one. 1 hadn't finished, and couldn't turn the verdict. That missed our marks, which were a median of 2.5%, nine in ten within 6%, four signs in five, and differences to 50%."}], "members": [{"member": "Si(100)-(2×1), with one H on each dimer atom", "r²SCAN+rVV10": 1475.0, "rev-vdW-DF2": 1431.0, "PBEsol": 1408.0}, {"member": "amorphous SiO₂ with 4.1 OH per nm²", "r²SCAN+rVV10": 1481.0, "rev-vdW-DF2": 1439.0, "PBEsol": 1418.0}, {"member": "hydroxylated monoclinic HfO₂(-111), with 2.3 terminal OH and 2.3 bridging OH per nm²", "r²SCAN+rVV10": 1485.0, "rev-vdW-DF2": 1440.0, "PBEsol": 1419.0}, {"member": "hydroxylated α-Al₂O₃(0001), with 15.3 bridging OH per nm²", "r²SCAN+rVV10": 1493.0, "rev-vdW-DF2": 1451.0, "PBEsol": 1428.0}, {"member": "α-cristobalite SiO₂(101) with 4.9 single silanols per nm²", "r²SCAN+rVV10": 1482.0, "rev-vdW-DF2": 1439.0, "PBEsol": 1415.0}, {"member": "β-Si₃N₄(0001) with 6.0 NH₂ and 6.0 NH per nm²", "r²SCAN+rVV10": 1467.0, "rev-vdW-DF2": 1427.0, "PBEsol": 1412.0}], "agreement": {"margin": 10.0, "all methods": {"on_each_member's_sign": {"agree": 6, "disagree": 0}, "on_each_pair's_order": {"agree": 3, "disagree": 0, "too_close_to_tell": 12}}, "rev-vdW-DF2 against r²SCAN+rVV10": {"on_each_member's_sign": {"agree": 6, "disagree": 0}, "on_each_pair's_order": {"agree": 7, "disagree": 0, "too_close_to_tell": 8}, "mean_difference": -42.7, "mean_absolute_difference_as_percent_of_the_mean_size": 2.9, "mean_absolute_difference_in_changes_between_members_as_percent_of_their_mean_size": 19.9}, "PBEsol against r²SCAN+rVV10": {"on_each_member's_sign": {"agree": 6, "disagree": 0}, "on_each_pair's_order": {"agree": 3, "disagree": 0, "too_close_to_tell": 12}, "mean_difference": -63.8, "mean_absolute_difference_as_percent_of_the_mean_size": 4.3, "mean_absolute_difference_in_changes_between_members_as_percent_of_their_mean_size": 45.3}}}, {"quantity": "the harmonic wavenumber of the mean umbrella of CH₃ on C, after the step, in cm⁻¹", "methods_and_checks": [{"for": ["Si(100)-(2×1), with one H on each dimer atom"], "about": "Plane-wave PAW DFT on slabs in VASP 6.6.1, with each method's force constants at its own minimum, for the atoms around the named group alone. In the quantity's name, M stands for an added group's central atom, A for one of the face's own atoms other than C, N, O or a chalcogen, and Hal for a halogen. A mean is over r²SCAN+rVV10's modes of that motion, by our code's assignment, whatever their phase or intensity, so neither it nor a highest mode need be where a member's band peaks. The other methods' modes are matched to those. Anharmonicity, which these values lack, lowers a stretch of H by about 4%, or more if it's hydrogen-bonded. Against 31 measured bands of groups on semiconductors, r²SCAN+rVV10's wavenumbers (with anharmonicity for stretches of H, and otherwise harmonic) are a median 0.6% off, or 12 cm⁻¹, with 12 too high. 30 are within 6%, and the worst is 7% off. Of 23 differences of 20 cm⁻¹ or more between like bands, 23 have the right sign, and their median error is 30%. That passed our marks, which were a median of 2.5%, nine in ten within 6%, four signs in five, and differences to 50%."}, {"for": ["amorphous SiO₂ with 4.1 OH per nm²", "hydroxylated monoclinic HfO₂(-111), with 2.3 terminal OH and 2.3 bridging OH per nm²", "hydroxylated α-Al₂O₃(0001), with 15.3 bridging OH per nm²", "α-cristobalite SiO₂(101) with 4.9 single silanols per nm²", "β-Si₃N₄(0001) with 6.0 NH₂ and 6.0 NH per nm²"], "about": "Plane-wave PAW DFT on slabs in VASP 6.6.1, with each method's force constants at its own minimum, for the atoms around the named group alone. In the quantity's name, M stands for an added group's central atom, A for one of the face's own atoms other than C, N, O or a chalcogen, and Hal for a halogen. A mean is over r²SCAN+rVV10's modes of that motion, by our code's assignment, whatever their phase or intensity, so neither it nor a highest mode need be where a member's band peaks. The other methods' modes are matched to those. Anharmonicity, which these values lack, lowers a stretch of H by about 4%, or more if it's hydrogen-bonded. Against 27 measured bands of groups on oxides and nitrides, mostly as powders or films, r²SCAN+rVV10's wavenumbers (with anharmonicity for stretches of H, and otherwise harmonic) are a median 1.5% off, or 27 cm⁻¹, with 11 too high. 25 are within 6%, and the worst is 9% off. Of 24 differences of 20 cm⁻¹ or more between like bands, 19 have the right sign, and their median error is 60%. 2 more measured bands couldn't be matched with a calculated one. 1 hadn't finished, and couldn't turn the verdict. That missed our marks, which were a median of 2.5%, nine in ten within 6%, four signs in five, and differences to 50%."}], "members": [{"member": "Si(100)-(2×1), with one H on each dimer atom", "r²SCAN+rVV10": 1393.0, "rev-vdW-DF2": 1358.0, "PBEsol": 1335.0}, {"member": "amorphous SiO₂ with 4.1 OH per nm²", "r²SCAN+rVV10": 1396.0, "rev-vdW-DF2": 1362.0, "PBEsol": 1340.0}, {"member": "hydroxylated monoclinic HfO₂(-111), with 2.3 terminal OH and 2.3 bridging OH per nm²", "r²SCAN+rVV10": 1391.0, "rev-vdW-DF2": 1357.0, "PBEsol": 1333.0}, {"member": "hydroxylated α-Al₂O₃(0001), with 15.3 bridging OH per nm²", "r²SCAN+rVV10": 1392.0, "rev-vdW-DF2": 1357.0, "PBEsol": 1334.0}, {"member": "α-cristobalite SiO₂(101) with 4.9 single silanols per nm²", "r²SCAN+rVV10": 1393.0, "rev-vdW-DF2": 1359.0, "PBEsol": 1338.0}, {"member": "β-Si₃N₄(0001) with 6.0 NH₂ and 6.0 NH per nm²", "r²SCAN+rVV10": 1387.0, "rev-vdW-DF2": 1354.0, "PBEsol": 1334.0}], "agreement": {"margin": 10.0, "all methods": {"on_each_member's_sign": {"agree": 6, "disagree": 0}, "on_each_pair's_order": {"agree": 0, "disagree": 0, "too_close_to_tell": 15}}, "rev-vdW-DF2 against r²SCAN+rVV10": {"on_each_member's_sign": {"agree": 6, "disagree": 0}, "on_each_pair's_order": {"agree": 0, "disagree": 0, "too_close_to_tell": 15}, "mean_difference": -34.2, "mean_absolute_difference_as_percent_of_the_mean_size": 2.5, "mean_absolute_difference_in_changes_between_members_as_percent_of_their_mean_size": null}, "PBEsol against r²SCAN+rVV10": {"on_each_member's_sign": {"agree": 6, "disagree": 0}, "on_each_pair's_order": {"agree": 0, "disagree": 0, "too_close_to_tell": 15}, "mean_difference": -56.3, "mean_absolute_difference_as_percent_of_the_mean_size": 4.0, "mean_absolute_difference_in_changes_between_members_as_percent_of_their_mean_size": null}}}, {"quantity": "the harmonic wavenumber of the highest heavy-atom stretch of CH₃ on C, after the step, in cm⁻¹", "methods_and_checks": [{"for": ["Si(100)-(2×1), with one H on each dimer atom"], "about": "Plane-wave PAW DFT on slabs in VASP 6.6.1, with each method's force constants at its own minimum, for the atoms around the named group alone. In the quantity's name, M stands for an added group's central atom, A for one of the face's own atoms other than C, N, O or a chalcogen, and Hal for a halogen. A mean is over r²SCAN+rVV10's modes of that motion, by our code's assignment, whatever their phase or intensity, so neither it nor a highest mode need be where a member's band peaks. The other methods' modes are matched to those. Anharmonicity, which these values lack, lowers a stretch of H by about 4%, or more if it's hydrogen-bonded. Against 31 measured bands of groups on semiconductors, r²SCAN+rVV10's wavenumbers (with anharmonicity for stretches of H, and otherwise harmonic) are a median 0.6% off, or 12 cm⁻¹, with 12 too high. 30 are within 6%, and the worst is 7% off. Of 23 differences of 20 cm⁻¹ or more between like bands, 23 have the right sign, and their median error is 30%. That passed our marks, which were a median of 2.5%, nine in ten within 6%, four signs in five, and differences to 50%."}, {"for": ["amorphous SiO₂ with 4.1 OH per nm²", "hydroxylated monoclinic HfO₂(-111), with 2.3 terminal OH and 2.3 bridging OH per nm²", "hydroxylated α-Al₂O₃(0001), with 15.3 bridging OH per nm²", "α-cristobalite SiO₂(101) with 4.9 single silanols per nm²", "β-Si₃N₄(0001) with 6.0 NH₂ and 6.0 NH per nm²"], "about": "Plane-wave PAW DFT on slabs in VASP 6.6.1, with each method's force constants at its own minimum, for the atoms around the named group alone. In the quantity's name, M stands for an added group's central atom, A for one of the face's own atoms other than C, N, O or a chalcogen, and Hal for a halogen. A mean is over r²SCAN+rVV10's modes of that motion, by our code's assignment, whatever their phase or intensity, so neither it nor a highest mode need be where a member's band peaks. The other methods' modes are matched to those. Anharmonicity, which these values lack, lowers a stretch of H by about 4%, or more if it's hydrogen-bonded. Against 27 measured bands of groups on oxides and nitrides, mostly as powders or films, r²SCAN+rVV10's wavenumbers (with anharmonicity for stretches of H, and otherwise harmonic) are a median 1.5% off, or 27 cm⁻¹, with 11 too high. 25 are within 6%, and the worst is 9% off. Of 24 differences of 20 cm⁻¹ or more between like bands, 19 have the right sign, and their median error is 60%. 2 more measured bands couldn't be matched with a calculated one. 1 hadn't finished, and couldn't turn the verdict. That missed our marks, which were a median of 2.5%, nine in ten within 6%, four signs in five, and differences to 50%."}], "members": [{"member": "Si(100)-(2×1), with one H on each dimer atom", "r²SCAN+rVV10": 1042.0, "rev-vdW-DF2": 1019.0, "PBEsol": 1029.0}, {"member": "amorphous SiO₂ with 4.1 OH per nm²", "r²SCAN+rVV10": 1044.0, "rev-vdW-DF2": 1021.0, "PBEsol": 1033.0}, {"member": "hydroxylated monoclinic HfO₂(-111), with 2.3 terminal OH and 2.3 bridging OH per nm²", "r²SCAN+rVV10": 1047.0, "rev-vdW-DF2": 1022.0, "PBEsol": 1031.0}, {"member": "hydroxylated α-Al₂O₃(0001), with 15.3 bridging OH per nm²", "r²SCAN+rVV10": 1049.0, "rev-vdW-DF2": 1024.0, "PBEsol": 1033.0}, {"member": "α-cristobalite SiO₂(101) with 4.9 single silanols per nm²", "r²SCAN+rVV10": 1047.0, "rev-vdW-DF2": 1022.0, "PBEsol": 1033.0}, {"member": "β-Si₃N₄(0001) with 6.0 NH₂ and 6.0 NH per nm²", "r²SCAN+rVV10": 1048.0, "rev-vdW-DF2": 1023.0, "PBEsol": 1031.0}], "agreement": {"margin": 10.0, "all methods": {"on_each_member's_sign": {"agree": 6, "disagree": 0}, "on_each_pair's_order": {"agree": 0, "disagree": 0, "too_close_to_tell": 15}}, "rev-vdW-DF2 against r²SCAN+rVV10": {"on_each_member's_sign": {"agree": 6, "disagree": 0}, "on_each_pair's_order": {"agree": 0, "disagree": 0, "too_close_to_tell": 15}, "mean_difference": -24.3, "mean_absolute_difference_as_percent_of_the_mean_size": 2.3, "mean_absolute_difference_in_changes_between_members_as_percent_of_their_mean_size": null}, "PBEsol against r²SCAN+rVV10": {"on_each_member's_sign": {"agree": 6, "disagree": 0}, "on_each_pair's_order": {"agree": 0, "disagree": 0, "too_close_to_tell": 15}, "mean_difference": -14.5, "mean_absolute_difference_as_percent_of_the_mean_size": 1.4, "mean_absolute_difference_in_changes_between_members_as_percent_of_their_mean_size": null}}}, {"quantity": "the harmonic wavenumber of the highest heavy-atom stretch of Hal on M, after the step, in cm⁻¹", "methods_and_checks": [{"for": ["Si(100)-(2×1), with one H on each dimer atom"], "about": "Plane-wave PAW DFT on slabs in VASP 6.6.1, with each method's force constants at its own minimum, for the atoms around the named group alone. In the quantity's name, M stands for an added group's central atom, A for one of the face's own atoms other than C, N, O or a chalcogen, and Hal for a halogen. A mean is over r²SCAN+rVV10's modes of that motion, by our code's assignment, whatever their phase or intensity, so neither it nor a highest mode need be where a member's band peaks. The other methods' modes are matched to those. Anharmonicity, which these values lack, lowers a stretch of H by about 4%, or more if it's hydrogen-bonded. Against 31 measured bands of groups on semiconductors, r²SCAN+rVV10's wavenumbers (with anharmonicity for stretches of H, and otherwise harmonic) are a median 0.6% off, or 12 cm⁻¹, with 12 too high. 30 are within 6%, and the worst is 7% off. Of 23 differences of 20 cm⁻¹ or more between like bands, 23 have the right sign, and their median error is 30%. That passed our marks, which were a median of 2.5%, nine in ten within 6%, four signs in five, and differences to 50%."}, {"for": ["amorphous SiO₂ with 4.1 OH per nm²", "α-cristobalite SiO₂(101) with 4.9 single silanols per nm²"], "about": "Plane-wave PAW DFT on slabs in VASP 6.6.1, with each method's force constants at its own minimum, for the atoms around the named group alone. In the quantity's name, M stands for an added group's central atom, A for one of the face's own atoms other than C, N, O or a chalcogen, and Hal for a halogen. A mean is over r²SCAN+rVV10's modes of that motion, by our code's assignment, whatever their phase or intensity, so neither it nor a highest mode need be where a member's band peaks. The other methods' modes are matched to those. Anharmonicity, which these values lack, lowers a stretch of H by about 4%, or more if it's hydrogen-bonded. Against 27 measured bands of groups on oxides and nitrides, mostly as powders or films, r²SCAN+rVV10's wavenumbers (with anharmonicity for stretches of H, and otherwise harmonic) are a median 1.5% off, or 27 cm⁻¹, with 11 too high. 25 are within 6%, and the worst is 9% off. Of 24 differences of 20 cm⁻¹ or more between like bands, 19 have the right sign, and their median error is 60%. 2 more measured bands couldn't be matched with a calculated one. 1 hadn't finished, and couldn't turn the verdict. That missed our marks, which were a median of 2.5%, nine in ten within 6%, four signs in five, and differences to 50%."}], "members": [{"member": "Si(100)-(2×1), with one H on each dimer atom", "note": "Here it's the highest heavy-atom stretch of Cl on Si.", "r²SCAN+rVV10": 545.0, "rev-vdW-DF2": 524.0, "PBEsol": 537.0}, {"member": "amorphous SiO₂ with 4.1 OH per nm²", "note": "Here it's the highest heavy-atom stretch of Cl on Si.", "r²SCAN+rVV10": 563.0, "rev-vdW-DF2": 543.0, "PBEsol": 554.0}, {"member": "α-cristobalite SiO₂(101) with 4.9 single silanols per nm²", "note": "Here it's the highest heavy-atom stretch of Cl on Si.", "r²SCAN+rVV10": 579.0, "rev-vdW-DF2": 557.0, "PBEsol": 561.0}], "agreement": {"margin": 10.0, "all methods": {"on_each_member's_sign": {"agree": 3, "disagree": 0}, "on_each_pair's_order": {"agree": 2, "disagree": 0, "too_close_to_tell": 1}}, "rev-vdW-DF2 against r²SCAN+rVV10": {"on_each_member's_sign": {"agree": 3, "disagree": 0}, "on_each_pair's_order": {"agree": 3, "disagree": 0}, "mean_difference": -21.0, "mean_absolute_difference_as_percent_of_the_mean_size": 3.7, "mean_absolute_difference_in_changes_between_members_as_percent_of_their_mean_size": 5.9}, "PBEsol against r²SCAN+rVV10": {"on_each_member's_sign": {"agree": 3, "disagree": 0}, "on_each_pair's_order": {"agree": 2, "disagree": 0, "too_close_to_tell": 1}, "mean_difference": -11.7, "mean_absolute_difference_as_percent_of_the_mean_size": 2.1, "mean_absolute_difference_in_changes_between_members_as_percent_of_their_mean_size": 29.4}}}, {"quantity": "the harmonic wavenumber of the highest heavy-atom stretch of O on A and M, after the step, in cm⁻¹", "methods_and_checks": ["Plane-wave PAW DFT on slabs in VASP 6.6.1, with each method's force constants at its own minimum, for the atoms around the named group alone. In the quantity's name, M stands for an added group's central atom, A for one of the face's own atoms other than C, N, O or a chalcogen, and Hal for a halogen. A mean is over r²SCAN+rVV10's modes of that motion, by our code's assignment, whatever their phase or intensity, so neither it nor a highest mode need be where a member's band peaks. The other methods' modes are matched to those. Anharmonicity, which these values lack, lowers a stretch of H by about 4%, or more if it's hydrogen-bonded. Against 27 measured bands of groups on oxides and nitrides, mostly as powders or films, r²SCAN+rVV10's wavenumbers (with anharmonicity for stretches of H, and otherwise harmonic) are a median 1.5% off, or 27 cm⁻¹, with 11 too high. 25 are within 6%, and the worst is 9% off. Of 24 differences of 20 cm⁻¹ or more between like bands, 19 have the right sign, and their median error is 60%. 2 more measured bands couldn't be matched with a calculated one. 1 hadn't finished, and couldn't turn the verdict. That missed our marks, which were a median of 2.5%, nine in ten within 6%, four signs in five, and differences to 50%."], "members": [{"member": "amorphous SiO₂ with 4.1 OH per nm²", "note": "Here it's the highest heavy-atom stretch of O on two Si.", "r²SCAN+rVV10": 1149.0, "rev-vdW-DF2": 1107.0, "PBEsol": 1119.0}, {"member": "hydroxylated monoclinic HfO₂(-111), with 2.3 terminal OH and 2.3 bridging OH per nm²", "note": "Here it's the highest heavy-atom stretch of O on Hf and Si.", "r²SCAN+rVV10": 885.0, "rev-vdW-DF2": 856.0, "PBEsol": 872.0}, {"member": "α-cristobalite SiO₂(101) with 4.9 single silanols per nm²", "note": "Here it's the highest heavy-atom stretch of O on two Si.", "r²SCAN+rVV10": 1107.0, "rev-vdW-DF2": 1065.0, "PBEsol": 1087.0}], "agreement": {"margin": 10.0, "all methods": {"on_each_member's_sign": {"agree": 3, "disagree": 0}, "on_each_pair's_order": {"agree": 3, "disagree": 0}}, "rev-vdW-DF2 against r²SCAN+rVV10": {"on_each_member's_sign": {"agree": 3, "disagree": 0}, "on_each_pair's_order": {"agree": 3, "disagree": 0}, "mean_difference": -37.7, "mean_absolute_difference_as_percent_of_the_mean_size": 3.6, "mean_absolute_difference_in_changes_between_members_as_percent_of_their_mean_size": 4.9}, "PBEsol against r²SCAN+rVV10": {"on_each_member's_sign": {"agree": 3, "disagree": 0}, "on_each_pair's_order": {"agree": 3, "disagree": 0}, "mean_difference": -21.0, "mean_absolute_difference_as_percent_of_the_mean_size": 2.0, "mean_absolute_difference_in_changes_between_members_as_percent_of_their_mean_size": 6.4}}}]}